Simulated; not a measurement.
{"formula": "Cu2ZnSiS4", "space_group": "Pc", "property": "point defect", "of": {"defect": "Mg on Cu's site", "site": ["Cu", "2a", 0, 0.1542, 0]}, "method": {"name": "HSE06 supercell at one k-point, with the atoms held where r²SCAN left them after a search in PBEsol, and corrected for its size", "program": "VASP 6.6.1, with our DFT code for the band gap and the permittivities, and pydefect 0.10.1 for the correction", "known_error": "Twenty donors' levels were 0.13 eV from measured ones on average, but the eight deeper than 0.1 eV were 0.3 off and the worst 1.2."}, "notes": ["Charges from +1 to −1 were calculated, in a supercell of 64 atoms whose images lie 11.5 Å apart. There, at one mean-value k-point, away from Γ, VASP relaxed eleven defect structures with PBEsol, and then, with r²SCAN, the best at each charge that the defect held. A relaxation stops, often at its first step in the second functional, once it is predicted to gain under 4 meV more in the first or 8 meV in the second, and that gain is counted. One that runs out of steps may have up to 50 meV left. The size correction (after Kumagai and Oba) uses a static permittivity of 8.5 to 9.0 by axis. Of two sites it is on the one that is lowest at a charge of +1, by 0.06 eV in PBEsol. Its other charges were started only there, and on another site its levels may differ.", "This Mg has its usual valence at a charge of +1, so at −1 the last electrons may be trapped on the host's atoms beside it, or lie in its own 3s shell. Only the nearest neighbours are listed, so longer bonds may be left out.", "The remaining notes are on the crystal's structure and ground state.", "r²SCAN puts Cu's and Ag's filled d levels too high, so such a compound's gap is typically 0.6 to 1.1 eV too narrow, and can close."], "caution": "Some of these results are doubtful; see the notes after them.", "values": {"host_band_gap_eV": 3.05, "stable_charges": [1, -1], "transition_levels": [{"charges": "+1/-1", "above_valence_band_eV": 2.62, "below_conduction_band_eV": 0.44}]}, "structure": {"cell": {"a": 6.112, "b": 6.368, "c": 9.575, "beta": 129.64}, "sites": [["Cu", "2a", 0, 0.1542, 0], ["Cu", "2a", 0.2458, 0.329, 0.7508], ["Zn", "2a", 0.747, 0.3254, 0.2467], ["Si", "2a", 0.5033, 0.1732, 0.499], ["S", "2a", 0.1566, 0.175, 0.5034], ["S", "2a", 0.3762, 0.3297, 0.2586], ["S", "2a", 0.6209, 0.1424, 0.9947], ["S", "2a", 0.8625, 0.3263, 0.7397]], "relaxed_in": "r²SCAN", "starting_structure": "a calculated one from the Materials Project"}, "ground_state": {"method": "r²SCAN", "program": "our DFT code", "energy_above_hull_meV_per_atom": 0, "magnetic_order": "none"}, "notes_on_the_results": {"notes": ["VASP then ran HSE06 on four of the defect's structures and on the perfect cell, with the atoms held. Those are the states that were stable in r²SCAN or might become so, and the hybrid hasn't tested any other charge. The valence-band top is the perfect cell's highest level, moved by r²SCAN's step from its k-point to the true top, and the gap of 3.1 eV is HSE06's by our DFT code.", "As the Fermi level rises through the gap, the defect's charge goes from +1 to −1. (+1/−1) lies 2.62 eV above the valence-band top and 0.44 eV below the conduction-band bottom. It takes more than one electron at once (negative U), and there the charge 0 lies 0.38 eV higher.", "Counting from the valence-band top, the study from r²SCAN's energies, in the same gap, has (+1/−1) at 2.59 eV.", "At a charge of +1, it has 4 S at 2.40 to 2.43 Å, where Cu had 4 S at 2.29 to 2.33 Å. At a charge of −1, it has 4 S at 2.36 to 2.48 Å, where Cu had 4 S at 2.29 to 2.33 Å, and one S atom has moved 1.1 Å towards the defect's site.", "HSE06 often makes so wide a gap too narrow, by a few tenths of an eV or, in the widest, by over 2 eV, so levels may lie further from one edge or both than is given, and one just inside the true gap may be missed."]}, "run_times": {"this_property": ["Our DFT code, r²SCAN single point (16 atoms, 36 k-points): 18 s on 4 vCPUs (Intel Xeon Platinum 8488C).", "Our DFT code, HSE06 single point with band energies (16 atoms, 36 k-points, bands at 3 k-points): 1.7 min on 16 vCPUs (AMD EPYC).", "Our DFT code, r²SCAN single point with band energies (16 atoms, 64 k-points, bands at 4 k-points): 24 s on 4 vCPUs (AMD EPYC).", "Our DFT code, r²SCAN DFPT Γ-point phonons, permittivity and Born charges with their ground state (16 atoms, 54 k-points, further k-points of its own for the field's response): 7.7 min on 4 vCPUs (Intel Xeon Platinum 8259CL).", "pydefect, finite-size charge corrections, 20 runs: 2 to 3 s each on 4 vCPUs, summing to 43 s.", "Its runs, timed or not, include those on the perfect crystal, and the semilocal search for the defect's structures."]}}